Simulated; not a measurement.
{"formula": "Ta2NiSe4S2", "space_group": "C2/m", "property": "optical response and colour of a metal", "method": {"name": "r²SCAN+rVV10", "program": "dft", "known_error": "In our tests on 21 metals, its reflectance near 633 nm missed the measured one by 4 percentage points in the median, but by 19 to 28 in copper, TiN and AuAl₂, and in an earlier test by 38 in VN."}, "notes": ["The spectrum is that of independent particles, without local fields or spin–orbit coupling. The free electrons' damping isn't calculated, but taken as 0.1 eV. The transitions between bands are smeared by 0.1 eV, and their lifetimes, which would smooth peaks and dips, are left out.", "A reflectance is a flat surface's at normal incidence, and the colour is that of its mirror reflection in daylight. They and ε are means over polarisations. The film is free-standing and has that mean ε, and the sunlight is AM1.5G. The sphere is far smaller than the wavelength, and a value for a range is a mean over photon energy.", "The lowest plasmon is taken as the first energy at which ε₁ rises through zero with an ε₂ under 2, or under 5 if that zero is sharp. The strongest peak of energy loss can lie far higher. Over 8 eV ε₁ often grazes zero, so the plasmon can be many eV wide, and another zero could have counted. Its energy hasn't been tested against measurement."], "caution": "Some of these results are doubtful; see the notes after them.", "structure": {"cell": {"a": 12.385, "b": 3.34, "c": 10.044, "beta": 116.36}, "sites": [["Ni", "2a", 0, 0, 0], ["Ta", "4i", 0.3265, 0, 0.7185], ["Se", "4i", 0.0022, 0, 0.7695], ["Se", "4i", 0.3406, 0, 0.4547], ["S", "4i", 0.1965, 0, 0.1153]], "relaxed_in": "r²SCAN+rVV10", "starting_structure": "a calculated one from the Open Quantum Materials Database"}, "values": {"unscreened_plasma_energy_of_free_electrons_eV": 2.18, "least_unscreened_plasma_energy_over_polarisations_eV": 0.3, "polarisation_of_plasmon_and_onset": "in the direction in which the crystal conducts best", "lowest_plasmon_eV": 9.26, "interband_onset_eV": null, "reflectance_percent": {"450 nm": 35, "550 nm": 34, "633 nm": 35, "650 nm": 34}, "permittivity_at_633_nm": {"ε1": 11, "ε2": 8.4}, "interband_ε2": {"0.5 eV": 8.8, "0.75 eV": 7.1, "1 eV": 3.8, "1.25 eV": 6.1, "1.5 eV": 5.9, "2 eV": 8.7, "3 eV": 9.0, "5 eV": 9.2}, "colour_CIELAB": {"L*": 66, "a*": 1, "b*": 0, "C*": 1}, "sunlight_absorbed_by_an_opaque_piece_percent": 64, "daylight_through_a_10_nm_film_percent": 42, "width_of_hyperbolic_range_eV": 0.4, "absorption_of_a_small_sphere_in_water_um2_per_um3": {"400 to 700 nm": 10, "700 to 1350 nm": 5.3}, "mean_interband_ε2_from_800_to_2500_nm": 6.0}, "ground_state": {"method": "r²SCAN+rVV10", "program": "dft", "energy_above_hull_meV_per_atom": 13, "magnetic_order": "none"}, "notes_on_the_results": {"notes": ["The free electrons' plasma energy is 2.18 eV (3.6 along b, 1.0 nearly perpendicular to the ab plane and 0.3 at 8° from a). The plasmon is given for light polarised in the direction in which the crystal conducts best. That polarisation's ε₁ first rises through zero at 1.16 eV, but with an ε₂ of 5.8 that is too damped to count as a plasmon. The lowest zero that is sharp, or has little loss, is the plasmon at 9.26 eV.", "Up to 8 eV, the mean ε₂ of the transitions between bands has local peaks of 8.4 at 0.6 eV, 9.7 at 2.8 eV and 9.8 at 5.4 eV. For light polarised in the direction in which the crystal conducts best, the ε₂ of the transitions between bands is already over 1 at 0.3 eV, the lowest energy that is looked at, so no onset is given. A clear window, in which it stays under 1 just above the plasmon, is looked for only where the plasmon lies under 5 eV.", "At 633 nm, by axis, ε is 7.0 + 6.4i along b, 11 + 3.3i at 6° from a and 14 + 15i nearly perpendicular to the ab plane. Depending on the polarisation, the reflectance runs from 29 to 45%, a contrast of 16 points.", "Between 0.5 and 5 eV, a small sphere of it in water absorbs with its most prominent peak at 1.10 eV, where its cross-section for each volume is 6.8 μm² per μm³ and ε is −2.1 + 6.0i for the polarisation that absorbs most. By 5 eV that cross-section has risen further, to 35. The sphere's plasmon needs ε₁ near −3.5 and a small ε₂.", "From 0.3 eV, the lowest energy that is looked at, to 0.70 eV the crystal is hyperbolic: ε₁ is negative for one polarisation and positive for another, and in both larger in size than ε₂. The loss matters least at 0.30 eV, where ε is −98 + 52i along b and 9.2 + 1.3i at 25° from c. Its upper end is set by the negative ε₁, and just beyond it ε is −17 + 17i along b.", "Local fields would change ε most for light polarised perpendicular to its layers. Its free electrons move almost only along one direction. Such a metal often opens a gap by a Peierls distortion, which needs a larger cell or less symmetry than the relaxation allows."]}, "run_times": {"this_property": ["r²SCAN+rVV10 single point with independent-particle optics (9 atoms, 400 k-points, 130 bands, k·p interpolation between the k-points): 49 s on 16 vCPUs (AMD EPYC)."]}}